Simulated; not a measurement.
{"property": "core-level binding energies and their shifts (XPS)", "surface": "Ir(111), with a quarter layer of O in fcc hollows (2×2)", "species": "ZnEt2 (diethylzinc), after a reaction on the surface. It is split into C2H5Zn (bonded to the surface's Ir) and C2H5 (bonded to the surface's Ir). Within the adsorbate 1 Zn–C bond opened.", "structure_from": "r²SCAN+rVV10 in our DFT code relaxed it, after a search with a learned potential. That search was for the whole adsorbate and met this product on the way, so other products may lie lower, and the barrier to it wasn't calculated. In that functional it lies at -2.78 eV from the clean slab and the free adsorbate.", "series": ["Core levels of the products of the adsorption of ZnEt2 on metals with adsorbed O, changing the metal, with its usual cover of O"], "slab": "The slab was cut from the bulk crystal, with 4 atomic layers. The lowest 2 are held at the bulk's places. Here its cell has 64 Ir, 4 O, Zn, 4 C and 10 H in all, on 1.02 nm², which makes 0.98 of the added species per nm².", "definition": "A binding energy is the energy that takes one electron out of that atom's core shell, with the other electrons relaxed and the nuclei held, as in the main line of an X-ray photoelectron spectrum (XPS). It counts from the Fermi level. For a shift from a gas, the clean face's work function is added. A shift is this line less the other, so that a positive one is a higher binding energy. Its initial-state part is the change in the depth of the shell's Kohn–Sham level without a hole, and its final-state part is the rest, which is negative where the hole is better screened. Satellites, multiplets and vibrations are left out.", "method": "Plane-wave PAW DFT in VASP 6.6.1, in r²SCAN, RPBE and PBEsol, all on that one structure, with a cutoff of 450 eV, real-space projectors, Gaussian smearing of 0.15 eV, a shifted 3×3 mesh, and the Coulomb kernel cut off across the vacuum. The PAW files are Ir, O, Zn, C and H. Each energy is the difference of two self-consistent total energies, with and without the hole (ΔSCF). The hole is spherical and has no spin, and the rest of the core is frozen. The runs have no spin. The electron goes to the Fermi level. Our own classical correction, for a charge and its mirror image with the calculated dipole, takes out the repulsion of the hole's periodic images. Charges are Bader's, from critic2, and count the hole's own. They're only a rough guide to a shift, since a hole makes its atom's basin swell, and the border between two atoms of one element moves easily. So a species' gain of Bader electrons overstates what the hole draws from the slab, most of all where its atom is bonded to the surface. A bond here is a distance within about 0.4 Å of the sum of two covalent radii.", "scale": "The calculation gives only differences, so each functional is made to match one measured line of each element, which no shift depends on: Zn 2p3/2 at 1021.8 eV from the Fermi level in zinc (as given by the X-Ray Data Booklet); C 1s at 290.84 eV in CH4 gas (as given by Wang and Chong, 2025); Ir 4f7/2 at 60.8 eV from the Fermi level in iridium (as given by the X-Ray Data Booklet).", "known_errors": "Our lab check was on faces of metals, clean and with atoms or small molecules. r²SCAN missed 19 measured shifts of the substrate's own top atoms by 0.07 eV on average, or 20% of their mean size (RPBE by 0.06 eV and PBEsol by 0.06 eV), and by 0.1 at most, and had the right sign in 15 of the 15 of 0.2 eV or more. It missed 34 binding energies by 0.20 eV on average, or 0.05% (RPBE by 0.26 eV and PBEsol by 0.27 eV), and by 0.7 at most. In a change of those from one species or surface to another it missed by 0.29 eV, or 23% of the changes' mean size. That met our own marks. It had no case like this one, with such a species on this sort of substrate, so these values' errors may be larger. The scale of Zn is set in a metallic crystal, and carries over to other materials less well. On such scales r²SCAN's binding energies of gases were off from measurements by -0.1 to +0.1 eV for Sn, -1.2 to -0.3 eV for Ti, -1.1 to -0.3 eV for Cr, +0.3 to +0.4 eV for Fe and +0.2 to +0.9 eV for Co (at most 0.3%), and no other element was tested. A distance between such a line and another element's has that error too, and shifts between like compounds should be surer. On the molecules by which we chose the PAW files, r²SCAN's shifts differed on average from those of all-electron PySCF, whose whole core relaxes, by 0.14 eV for Zn (6%; 3 molecules; 0.29 eV in the final-state part alone) and 0.05 eV for C (1%; 10 molecules; 0.03 eV in the final-state part alone). No all-electron calculation has tested the frozen core of Ir. In tests on Al, Cu or Ru, a line moved by 0.02 eV on average and 0.07 at most with the holes twice as far apart, at the same coverage (6 holes, in PBEsol); by 0.01 eV on average and 0.02 at most with a finer k-mesh (6 holes, in PBEsol); by 0.04 eV on average and 0.14 at most with a cutoff of 600 eV and exact projectors (6 holes, in r²SCAN). At the top of a tall species the holes' distance moved one by 0.11 eV. No thicker slab of a metal was tested. No shift of a surface species from a free molecule was checked against measurements, and such a one also has the error of the face's vacuum level. The lines are for this coverage, and include the field of the species in the other cells. In three PBEsol tests outside metals, a quarter of the coverage moved a line by 0.14 to 0.37 eV, or 14 to 27% of the species' change to the vacuum level. A line also depends on its structure: bonds 0.02 Å shorter moved one molecule's Hf 4f by 0.22 eV.", "substrate": {"about": "Its own lines are of a hole in a supercell of 64 atoms of the bulk crystal, at the slab's calculated lattice. The scales' crystals have lattices of their own, so even a pure metal's line can differ a little from the one that sets its scale.", "binding_energy_eV": {"Ir 4f7/2": {"r²SCAN": 60.81, "RPBE": 60.81, "PBEsol": 60.81}}, "clean_face's_work_function_eV": {"r²SCAN": 5.71, "RPBE": 5.47, "PBEsol": 5.73}, "work_function_with_the_species_in_r²SCAN_eV": 5.26}, "lines": [{"line": "Zn 2p3/2", "atom": "Zn1", "which_is": "Zn in C2H5Zn, bonded to C, and to 3 Ir of the surface", "atoms_like_it_with_itself": 1, "bond_lengths_ang": {"C": [1.94], "surface Ir": [2.58, 2.61, 2.67]}, "height_over_the_clean_face's_outermost_heavy_atom_ang": 0.9, "binding_energy_eV": {"r²SCAN": 1020.88, "RPBE": 1020.93, "PBEsol": 1020.9}, "shifts": [{"from": "free ZnEt2's Zn bonded to 2 C", "eV": {"r²SCAN": -1.83, "RPBE": -1.88, "PBEsol": -1.73}, "initial-state_part_in_r²SCAN_eV": 0.99, "final-state_part_in_r²SCAN_eV": -2.82}], "in_r²SCAN": {"bader_charge_without_and_with_the_hole_e": [0.68, 1.07], "species'_gain_of_bader_electrons_with_the_hole": 0.64, "correction_for_the_hole's_images_already_included_eV": -0.02}}, {"line": "C 1s", "atom": "C2", "which_is": "C in C2H5, bonded to 2 H and C, and to Ir of the surface", "atoms_like_it_with_itself": 1, "bond_lengths_ang": {"H": [1.09, 1.09], "C": [1.51], "surface Ir": [2.13]}, "height_over_the_clean_face's_outermost_heavy_atom_ang": 1.0, "binding_energy_eV": {"r²SCAN": 282.69, "RPBE": 282.82, "PBEsol": 282.89}, "shifts": [{"from": "free ZnEt2's C bonded to 2 H, C and Zn", "eV": {"r²SCAN": -1.05, "RPBE": -1.14, "PBEsol": -0.99}, "initial-state_part_in_r²SCAN_eV": 1.72, "final-state_part_in_r²SCAN_eV": -2.77}], "in_r²SCAN": {"bader_charge_without_and_with_the_hole_e": [-0.15, -1.08], "species'_gain_of_bader_electrons_with_the_hole": 0.76, "correction_for_the_hole's_images_already_included_eV": -0.02}}, {"line": "C 1s", "atom": "C3", "which_is": "C in C2H5Zn, bonded to 2 H, C and Zn", "atoms_like_it_with_itself": 1, "bond_lengths_ang": {"H": [1.09, 1.09], "C": [1.53], "Zn": [1.94]}, "height_over_the_clean_face's_outermost_heavy_atom_ang": 2.7, "binding_energy_eV": {"r²SCAN": 282.74, "RPBE": 282.91, "PBEsol": 282.96}, "shifts": [{"from": "free ZnEt2's C bonded to 2 H, C and Zn", "eV": {"r²SCAN": -1.0, "RPBE": -1.05, "PBEsol": -0.92}, "initial-state_part_in_r²SCAN_eV": 1.06, "final-state_part_in_r²SCAN_eV": -2.06}], "in_r²SCAN": {"bader_charge_without_and_with_the_hole_e": [-0.22, -1.12], "species'_gain_of_bader_electrons_with_the_hole": 0.57, "correction_for_the_hole's_images_already_included_eV": -0.18}}, {"line": "C 1s", "atom": "C4", "which_is": "C in C2H5, bonded to 3 H and C", "atoms_like_it_with_itself": 1, "bond_lengths_ang": {"H": [1.09, 1.09, 1.1], "C": [1.51]}, "height_over_the_clean_face's_outermost_heavy_atom_ang": 1.8, "binding_energy_eV": {"r²SCAN": 283.3, "RPBE": 283.43, "PBEsol": 283.37}, "shifts": [{"from": "free ZnEt2's C bonded to 3 H and C", "eV": {"r²SCAN": -1.35, "RPBE": -1.43, "PBEsol": -1.3}, "initial-state_part_in_r²SCAN_eV": 0.78, "final-state_part_in_r²SCAN_eV": -2.13}], "in_r²SCAN": {"bader_charge_without_and_with_the_hole_e": [-0.01, -1.13], "species'_gain_of_bader_electrons_with_the_hole": 0.51, "correction_for_the_hole's_images_already_included_eV": -0.08}}, {"line": "C 1s", "atom": "C5", "which_is": "C in C2H5Zn, bonded to 3 H and C", "atoms_like_it_with_itself": 1, "bond_lengths_ang": {"H": [1.09, 1.1, 1.1], "C": [1.53]}, "height_over_the_clean_face's_outermost_heavy_atom_ang": 2.5, "binding_energy_eV": {"r²SCAN": 283.6, "RPBE": 283.75, "PBEsol": 283.66}, "shifts": [{"from": "free ZnEt2's C bonded to 3 H and C", "eV": {"r²SCAN": -1.06, "RPBE": -1.11, "PBEsol": -1.01}, "initial-state_part_in_r²SCAN_eV": 0.72, "final-state_part_in_r²SCAN_eV": -1.78}], "in_r²SCAN": {"bader_charge_without_and_with_the_hole_e": [-0.01, -1.08], "species'_gain_of_bader_electrons_with_the_hole": 0.42, "correction_for_the_hole's_images_already_included_eV": -0.19}}, {"line": "Ir 4f7/2", "atom": "Ir6", "which_is": "surface Ir bonded to O and 9 Ir, and to Zn of the species", "atoms_like_it_with_itself": 3, "bond_lengths_ang": {"O": [2.06], "Ir": "2.65 to 2.80", "species Zn": [2.67]}, "height_over_the_clean_face's_outermost_heavy_atom_ang": -1.2, "binding_energy_eV": {"r²SCAN": 60.64, "RPBE": 60.65, "PBEsol": 60.66}, "shifts": [{"from": "the substrate's own line", "eV": {"r²SCAN": -0.17, "RPBE": -0.16, "PBEsol": -0.15}, "initial-state_part_in_r²SCAN_eV": -0.23, "final-state_part_in_r²SCAN_eV": 0.06}], "in_r²SCAN": {"bader_charge_without_and_with_the_hole_e": [0.13, -0.03], "correction_for_the_hole's_images_already_included_eV": 0.0}}, {"line": "Ir 4f7/2", "atom": "Ir7", "which_is": "surface Ir bonded to 9 Ir, and to C of the species", "atoms_like_it_with_itself": 1, "bond_lengths_ang": {"Ir": "2.71 to 2.80", "species C": [2.13]}, "height_over_the_clean_face's_outermost_heavy_atom_ang": -1.1, "binding_energy_eV": {"r²SCAN": 60.29, "RPBE": 60.31, "PBEsol": 60.32}, "shifts": [{"from": "the substrate's own line", "eV": {"r²SCAN": -0.52, "RPBE": -0.5, "PBEsol": -0.49}, "initial-state_part_in_r²SCAN_eV": -0.64, "final-state_part_in_r²SCAN_eV": 0.12}], "in_r²SCAN": {"bader_charge_without_and_with_the_hole_e": [0.07, -0.11], "correction_for_the_hole's_images_already_included_eV": 0.0}}], "agreement_of_the_functionals": {"shifts_whose_sign_they_agree_on": 7, "shifts_whose_sign_they_disagree_on": 0, "their_mean_span": "0.10 eV, or 10% of the shifts' mean size"}, "clean_face's_top_atoms'_binding_energies_in_r²SCAN_eV": ["Ir bonded to O and 9 Ir, 1.2 Å deep: 60.71", "Ir bonded to 9 Ir, 1.3 Å deep: 60.08", "Ir bonded to 12 Ir, 3.4 Å deep: 60.88"], "structure": {"about": "In Å, with z along the outward normal. The atoms with lines are numbered, and the rest of the species and the slab's nearest atoms follow.", "cell_ang": [[10.844, 0.0, 0.0], [-5.422, 9.391, 0.0], [0.0, 0.0, 22.0]], "atoms": ["Zn1 0.00 0.00 0.00", "C2 -3.03 1.45 0.08", "C3 -0.03 -0.79 1.78", "C4 -2.51 2.60 0.91", "C5 -0.14 -2.30 1.61", "Ir6 -1.39 -0.80 -2.14", "Ir7 -2.79 1.55 -2.04", "H -0.15 -2.82 2.57", "H -1.06 -2.59 1.08", "H 0.70 -2.71 1.03", "H 0.88 -0.51 2.30", "H -0.88 -0.38 2.34", "H -1.43 2.73 0.83", "H -2.98 3.55 0.65", "H -2.74 2.40 1.97", "H -2.56 0.51 0.37", "H -4.10 1.33 0.24", "O -2.81 -1.61 -0.90", "O -0.04 3.17 -0.91", "O -5.49 3.11 -0.94", "Ir -0.06 1.50 -2.10", "Ir 1.28 -0.80 -2.13", "Ir -0.06 -0.01 -4.34", "Ir -4.07 3.93 -2.13", "Ir -0.06 -3.16 -2.20", "Ir -1.47 3.93 -2.14", "Ir -4.19 -0.78 -2.14", "Ir -5.51 1.47 -2.15", "Ir -2.77 -0.01 -4.36", "Ir -1.41 -2.37 -4.38", "Ir -4.11 2.32 -4.36", "Ir -2.77 -3.21 -2.13", "Ir -1.43 2.32 -4.36", "O 2.69 -1.61 -0.89"]}, "run_times": ["the ground state of a slab in VASP, in PBEsol and then RPBE and then r²SCAN (83 atoms): 1,738 s on 16 vCPUs (AMD EPYC).", "a core hole of a slab in VASP, in PBEsol and then RPBE and then r²SCAN, 7 runs (83 atoms): 1,512 to 3,769 s each on 16 vCPUs (AMD EPYC)."]}